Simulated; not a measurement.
{"material": "amorphous SiO₂/largely crystalline HfO₂ with an oxide layer of Lu", "family": "dipole layers between amorphous silica and largely crystalline hafnia", "design": {"dopant": "Lu", "codopant": null, "share": 50}, "added_cations_1e14_per_cm2": {"Lu": 7.26}, "method": "Learned potentials made this structure. NEP89 quenched the two films, and PET-MAD relaxed them, and then, with every mass set to 25 u, melted the middle of the stack at 5000 K, held it at 3200 K for 4.5 ps, cooled it to 1400 K in 9 ps and then to 100 K, and relaxed it. r²SCAN at 500 eV (PAW, Γ point, dipole correction) then relaxed it for up to 12 steps, towards 0.12 eV/Å. Atoms tagged 0 stayed where the potentials put them, and those tagged 2 moved as one body. The undoped stacks' and crystalline oxides' values were calculated beforehand in the DFT code, with the same PAW files. A threshold shift is the vacuum step of a blank, which is the same stack with a layer of HfO₂, less this stack's.", "check_against_measurements": "This method missed its check: for six elements, differences between mean shifts were 0.32 V off, where 0.25 was allowed and predicting no change gives 0.44. That supports a large change's direction, and not its size. The other quantities are unchecked. No measured shift was compared for Lu.", "limits": "There is no silicon channel, gate metal or fixed charge, and the layer was put at the interface by hand. The potentials have no explicit long-range electrostatics. PET-MAD's energies favour large dipoles more than r²SCAN's do, so it probably exaggerates differences between layers. The slab's free faces can set its gap. The melt's height is fixed by an assumed volume for each oxide, which the added thickness mostly repeats.", "note": "This is one small glass. Its step scatters from glass to glass by 0.6 to 1.2 V, depending on the layer, so only the mean of many is a prediction. A state's shares are as the DFT code divides it among the atoms, and another division would give other shares.", "zero_of_the_shifts": "The blank only adds HfO₂ to HfO₂, which should shift nothing, yet its vacuum step lies 0.26 ± 0.05 V from that of the stack with no layer, for an unknown cause. So the zero of these shifts is unsure by about that much, and those from the blank were mostly more negative than the measured ones. This layer's mean shift is negative from the blank and positive from the stack with no layer, so the calculation doesn't show which way it moves a threshold.", "threshold_shift_of_all_cells_V": {"mean": -0.252, "standard_error": 0.076, "cells": 128, "mean_from_the_stack_with_no_layer": 0.013}, "r2SCAN": {"vacuum_step_hafnia_less_silica_eV": -1.427, "slab_gap_eV": 3.765, "highest_filled_state_shares": {"O": 0.86, "Si": 0.01, "Hf": 0.01, "Lu": 0.12}, "lowest_empty_state_shares": {"O": 0.39, "Si": 0.0, "Hf": 0.61, "Lu": 0.0}, "threshold_shift_V": 0.256, "largest_force_left_eV_per_angstrom": 0.491, "dopants": {"Lu": {"effective_coordination_number": 4.75, "oxygen_bond_angstrom": 2.159, "share_of_its_oxygens_on_Si": 0.52, "share_of_its_oxygens_on_Hf": 0.44}}, "Si_O_Si_bridges": 41, "oxygens_on_one_Si": 13, "O_O_bonds": 0}, "structure_from_the_learned_potentials": {"cell_angstrom": [10.5, 10.5, 29.0], "elements": "O O O O O Si Si O O O O O O O Si O O Si O O O Si Si Si Si O O Si O O O Si O Si O O O O O O O Si O O O Si O Si O O Si Si O O Si O Si O O Si Si O O O Si O Si O O Si O Si Hf Hf Hf Hf Hf O O O O Hf O O Hf O Hf Hf Hf O O O O Hf O Hf O O O O O O O O O O O O O O O Hf Hf O Hf O Hf O O O Hf O Hf O O O O Hf O Hf O Hf Hf Hf O O O O O O O O O Hf O Lu O Lu O Lu Lu O Lu O O O O O O Lu O O Lu Lu", "tags": "11101111001111100001111010001011000001101101100001000001001011000110000121212121212221212211122211122221221121121221221211112211111121221221221111111111111111111111", "positions_angstrom": [[1.492, 8.26, 13.357], [2.453, 8.049, 10.786], [6.384, 6.829, 15.579], [6.349, 4.383, 5.821], [6.777, 9.223, 8.83], [2.772, 7.881, 12.397], [9.543, 5.38, 12.654], [3.871, 8.914, 12.986], [3.03, 7.819, 6.173], [0.044, 4.913, 8.552], [6.355, 2.957, 10.174], [3.577, 4.751, 14.721], [5.476, 0.11, 10.749], [3.323, 6.393, 12.612], [9.659, 1.123, 13.587], [4.617, 9.996, 6.342], [5.6, 1.878, 5.827], [1.66, 4.864, 8.608], [2.139, 3.711, 7.576], [0.006, 5.712, 13.938], [7.357, 8.667, 11.906], [3.709, 4.908, 13.104], [2.488, 9.066, 9.518], [7.954, 4.515, 6.085], [8.201, 7.738, 10.872], [3.749, 8.804, 8.522], [10.024, 2.492, 7.507], [2.183, 3.877, 5.955], [5.089, 4.393, 12.583], [4.959, 3.397, 7.901], [9.082, 2.263, 14.573], [9.261, 1.408, 10.445], [3.728, 3.622, 5.525], [8.817, 10.15, 6.222], [9.662, 0.844, 5.49], [1.021, 2.878, 5.359], [1.15, 9.013, 8.52], [2.146, 4.654, 10.123], [7.102, 6.967, 9.837], [2.187, 6.271, 8.013], [3.722, 10.137, 20.083], [1.453, 3.877, 11.385], [5.723, 0.973, 8.3], [9.344, 8.487, 9.938], [2.558, 0.034, 10.141], [6.803, 7.678, 8.372], [1.872, 5.429, 5.546], [10.202, 9.527, 9.004], [5.679, 7.827, 7.203], [9.106, 1.536, 12.043], [5.149, 3.364, 6.273], [10.038, 2.383, 5.879], [9.385, 9.998, 7.723], [8.171, 4.303, 7.701], [5.798, 0.552, 6.718], [3.822, 2.236, 9.978], [9.48, 3.697, 8.449], [8.848, 3.365, 5.339], [10.39, 0.378, 9.921], [4.233, 8.568, 7.008], [6.517, 0.064, 9.598], [9.286, 2.937, 9.857], [7.244, 10.468, 6.338], [8.555, 5.945, 5.569], [9.135, 7.288, 6.288], [1.521, 2.294, 11.067], [5.19, 2.538, 9.23], [8.223, 7.359, 7.647], [0.26, 7.228, 6.466], [1.817, 6.752, 6.501], [8.934, 8.699, 5.487], [2.876, 1.361, 10.992], [0.889, 1.399, 23.225], [7.854, 6.874, 17.16], [3.484, 3.149, 22.14], [2.579, 6.815, 17.989], [8.732, 6.649, 22.116], [1.209, 9.534, 15.894], [2.367, 4.898, 21.844], [6.556, 3.208, 16.309], [7.612, 4.9, 21.832], [4.819, 4.751, 19.479], [4.854, 3.153, 23.613], [7.297, 10.144, 23.65], [6.149, 1.398, 23.236], [8.848, 5.066, 17.801], [3.485, 6.651, 22.137], [7.545, 3.456, 18.018], [8.73, 10.149, 22.116], [2.041, 3.147, 23.661], [1.124, 0.965, 18.362], [1.02, 6.268, 19.276], [3.457, 1.021, 12.462], [6.149, 4.899, 23.233], [10.099, 3.149, 23.592], [0.893, 4.897, 23.227], [3.699, 1.33, 17.935], [6.233, 5.324, 18.098], [6.058, 3.02, 19.316], [4.894, 1.405, 21.654], [4.894, 8.399, 21.653], [7.298, 6.649, 23.648], [2.039, 6.65, 23.653], [1.463, 8.57, 18.439], [7.613, 8.398, 21.829], [10.141, 1.402, 21.635], [6.325, 8.134, 17.868], [0.7, 3.307, 19.262], [10.142, 8.403, 21.637], [8.778, 3.231, 19.954], [3.732, 10.01, 15.764], [6.15, 8.397, 23.232], [5.142, 8.71, 19.536], [7.297, 3.15, 23.65], [0.893, 8.4, 23.224], [4.008, 6.672, 19.781], [3.482, 10.152, 22.136], [4.853, 10.152, 23.608], [3.856, 8.72, 17.972], [2.038, 10.15, 23.657], [5.09, 8.468, 16.218], [8.97, 6.672, 20.06], [10.219, 8.275, 19.459], [6.269, 9.595, 14.871], [10.1, 6.65, 23.591], [4.853, 6.651, 23.613], [6.205, 10.365, 19.417], [2.379, 10.117, 17.4], [1.365, 6.189, 16.428], [2.294, 2.821, 18.159], [3.474, 4.695, 17.943], [10.047, 4.972, 19.518], [8.73, 3.15, 22.117], [9.897, 1.496, 19.287], [2.366, 1.402, 21.842], [10.141, 4.898, 21.639], [6.35, 1.663, 13.522], [2.368, 8.403, 21.843], [4.892, 4.904, 21.654], [9.4, 10.131, 19.923], [10.097, 10.155, 23.59], [7.613, 1.399, 21.838], [1.67, 2.966, 16.367], [4.903, 1.32, 19.567], [0.733, 0.971, 13.572], [5.37, 10.431, 12.796], [8.869, 7.384, 15.454], [0.426, 7.637, 15.206], [9.173, 8.134, 17.86], [7.386, 1.366, 15.312], [5.169, 5.093, 16.113], [8.189, 4.613, 12.943], [1.45, 4.494, 15.049], [2.316, 4.063, 12.758], [9.078, 6.786, 11.888], [0.009, 4.502, 11.652], [7.898, 0.774, 9.864], [3.603, 3.117, 20.015], [8.602, 1.757, 17.757], [2.292, 10.225, 14.084], [3.909, 6.861, 16.374], [8.828, 10.276, 14.099], [6.792, 3.287, 12.243], [7.78, 8.438, 14.005]]}, "structure_after_r2SCAN": {"cell_angstrom": [10.5, 10.5, 29.0], "elements": "O O O O O Si Si O O O O O O O Si O O Si O O O Si Si Si Si O O Si O O O Si O Si O O O O O O O Si O O O Si O Si O O Si Si O O Si O Si O O Si Si O O O Si O Si O O Si O Si Hf Hf Hf Hf Hf O O O O Hf O O Hf O Hf Hf Hf O O O O Hf O Hf O O O O O O O O O O O O O O O Hf Hf O Hf O Hf O O O Hf O Hf O O O O Hf O Hf O Hf Hf Hf O O O O O O O O O Hf O Lu O Lu O Lu Lu O Lu O O O O O O Lu O O Lu Lu", "tags": "11101111001111100001111010001011000001101101100001000001001011000110000121212121212221212211122211122221221121121221221211112211111121221221221111111111111111111111", "positions_angstrom": [[1.67, 8.382, 13.326], [2.513, 8.236, 10.796], [6.304, 7.176, 15.349], [6.349, 4.383, 5.821], [6.714, 9.198, 8.896], [2.921, 7.987, 12.36], [9.565, 5.49, 12.619], [4.067, 8.971, 12.972], [3.03, 7.819, 6.173], [0.044, 4.913, 8.552], [6.492, 3.033, 10.061], [3.768, 4.916, 14.499], [5.632, 0.397, 10.741], [3.435, 6.478, 12.443], [9.632, 0.72, 13.372], [4.617, 9.996, 6.342], [5.6, 1.878, 5.827], [1.66, 4.864, 8.608], [2.139, 3.711, 7.576], [0.062, 6.034, 13.762], [7.221, 8.755, 11.719], [3.823, 4.973, 12.882], [2.498, 9.164, 9.476], [7.954, 4.515, 6.085], [8.122, 7.778, 10.793], [3.749, 8.804, 8.522], [10.024, 2.492, 7.507], [2.183, 3.877, 5.955], [5.155, 4.464, 12.25], [4.959, 3.397, 7.901], [8.992, 1.612, 14.551], [9.249, 1.382, 10.372], [3.728, 3.622, 5.525], [8.817, 10.15, 6.222], [9.662, 0.844, 5.49], [1.021, 2.878, 5.359], [1.15, 9.013, 8.52], [2.176, 4.735, 10.109], [7.074, 6.914, 9.796], [2.187, 6.271, 8.013], [3.636, 10.644, 19.734], [1.455, 3.967, 11.35], [5.723, 0.973, 8.3], [9.32, 8.482, 9.911], [2.615, 0.186, 9.957], [6.803, 7.678, 8.372], [1.872, 5.429, 5.546], [10.202, 9.527, 9.004], [5.679, 7.827, 7.203], [8.906, 1.355, 11.951], [5.149, 3.364, 6.273], [10.038, 2.383, 5.879], [9.385, 9.998, 7.723], [8.171, 4.303, 7.701], [5.798, 0.552, 6.718], [3.884, 2.385, 9.984], [9.48, 3.697, 8.449], [8.848, 3.365, 5.339], [10.421, 0.361, 9.931], [4.233, 8.568, 7.008], [6.581, 0.115, 9.546], [9.327, 2.944, 9.88], [7.244, 10.468, 6.338], [8.555, 5.945, 5.569], [9.135, 7.288, 6.288], [1.515, 2.396, 10.975], [5.263, 2.573, 9.229], [8.223, 7.359, 7.647], [0.26, 7.228, 6.466], [1.817, 6.752, 6.501], [8.934, 8.699, 5.487], [2.873, 1.48, 10.876], [0.804, 1.898, 22.891], [7.83, 7.252, 17.008], [3.399, 3.648, 21.806], [2.485, 7.37, 17.714], [8.647, 7.148, 21.783], [1.222, 10.026, 15.685], [2.282, 5.397, 21.51], [6.492, 3.616, 16.138], [7.527, 5.399, 21.498], [4.746, 5.24, 19.192], [4.77, 3.652, 23.28], [7.212, 10.643, 23.316], [6.064, 1.897, 22.902], [8.834, 5.468, 17.542], [3.4, 7.15, 21.803], [7.501, 3.91, 17.826], [8.645, 10.648, 21.782], [1.956, 3.646, 23.327], [1.075, 1.485, 18.046], [0.953, 6.796, 19.015], [3.472, 1.105, 12.331], [6.064, 5.398, 22.9], [10.014, 3.648, 23.258], [0.808, 5.396, 22.893], [3.633, 1.873, 17.578], [6.242, 5.792, 17.91], [5.98, 3.503, 19.092], [4.809, 1.904, 21.321], [4.809, 8.898, 21.319], [7.213, 7.148, 23.314], [1.954, 7.149, 23.32], [1.432, 9.133, 18.252], [7.528, 8.898, 21.495], [10.056, 1.902, 21.301], [6.258, 8.549, 17.619], [0.654, 3.792, 19.035], [10.057, 8.902, 21.303], [8.719, 3.712, 19.658], [3.821, 10.464, 15.514], [6.066, 8.896, 22.898], [5.076, 9.203, 19.218], [7.212, 3.649, 23.316], [0.808, 8.899, 22.89], [3.931, 7.161, 19.497], [3.397, 10.651, 21.802], [4.768, 10.651, 23.274], [3.796, 9.156, 17.662], [1.953, 10.649, 23.324], [5.04, 8.835, 15.947], [8.86, 7.172, 19.688], [10.14, 8.774, 19.114], [6.452, 9.853, 14.698], [10.015, 7.149, 23.257], [4.768, 7.15, 23.279], [6.099, 10.877, 18.991], [2.369, 10.625, 17.15], [1.255, 6.862, 16.234], [2.201, 3.34, 17.858], [3.457, 5.152, 17.628], [10.024, 5.461, 19.214], [8.645, 3.649, 21.783], [9.853, 1.972, 18.986], [2.281, 1.901, 21.508], [10.056, 5.397, 21.305], [6.262, 1.912, 13.515], [2.283, 8.902, 21.51], [4.807, 5.403, 21.32], [9.317, 10.615, 19.597], [10.012, 10.654, 23.256], [7.528, 1.898, 21.505], [1.451, 3.682, 16.157], [4.804, 1.825, 19.229], [0.693, 0.883, 13.169], [5.432, 10.626, 12.753], [8.783, 7.346, 15.272], [0.164, 8.241, 14.939], [9.181, 8.638, 17.444], [7.147, 1.608, 15.379], [5.144, 5.458, 15.948], [8.312, 4.598, 13.03], [1.63, 5.222, 14.891], [2.388, 4.18, 12.662], [8.884, 6.829, 11.889], [0.018, 4.621, 11.597], [7.988, 0.798, 9.574], [3.507, 3.608, 19.701], [8.5, 2.188, 17.522], [2.361, 10.423, 13.854], [3.833, 7.25, 16.091], [9.286, 9.611, 13.666], [6.903, 3.351, 12.139], [7.616, 8.257, 13.772]]}, "run_times": ["melt and quench of 2 cells with the learned potential PET-MAD, 64 runs (164 atoms): 2,737 to 4,659 s each on 4 vCPUs (AMD EPYC, Intel Xeon).", "r²SCAN relaxation, 128 runs (164 atoms): 130 to 1,307 s each on 16 vCPUs (AMD EPYC, Intel Xeon).", "HSE06 single point, 4 runs (164 atoms): 473 to 563 s each on 16 vCPUs (AMD EPYC)."]}